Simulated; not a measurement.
{"formula": "AgZrTeO6", "space_group": "C2/c", "property": "refractive index and optical absorption", "method": {"name": "r²SCAN by independent particles, moved to HSE06's gap, without excitons, local fields, phonons or spin–orbit coupling", "program": "dft", "known_error": "We have no test on magnets, and in our tests on 54 other crystals with direct gaps over 1.2 eV, it missed the refractive index measured below the gap by 3% on average."}, "notes": ["The onsets share the error of HSE06's gap. We have no test on such magnets, and in our tests on 44 magnetic insulators of 3d metals HSE06 missed the measured gap by 0.7 eV on average.", "The remaining notes are on the crystal's structure and ground state.", "r²SCAN can choose the wrong magnetic order, or give one to a crystal that really has none."], "caution": "Some of these results are doubtful; see the notes after them.", "structure": {"cell": {"a": 5.179, "b": 9.849, "c": 9.486, "beta": 91.47}, "sites": [["Ag", "4a", 0, 0, 0], ["Zr", "4e", 0, 0.2993, 0.25], ["Te", "4e", 0, 0.6226, 0.25], ["O", "8f", 0.1525, 0.4736, 0.3567], ["O", "8f", 0.1775, 0.2444, 0.86], ["O", "8f", 0.1983, 0.1405, 0.3674]], "relaxed_in": "r²SCAN", "starting_structure": "a calculated one from the Alexandria database"}, "values": {"refractive_index_at_long_wavelengths": 2.26, "electronic_permittivity": 5.13, "refractive_index_at_589_nm": 3.06, "refractive_index_at_589_nm_by_polarisation": {"along b": 2.33, "at 42° from c": 2.46, "at 44° from a": 4.08}, "birefringence_at_long_wavelengths": 0.353, "birefringence_at_589_nm": 1.754, "abbe_number": null, "onset_of_direct_absorption_at_1_per_μm_eV": 2.17, "onset_above_band_gap_eV": 0.21, "onset_of_direct_absorption_at_10_per_μm_eV": 2.22, "direct_absorption_at_589_nm_per_μm": 1.0, "efficiency_of_an_ideal_solar_cell_0.5_μm_thick_by_direct_absorption_percent": 16.9}, "ground_state": {"method": "r²SCAN", "program": "dft", "energy_above_hull_meV_per_atom": 87, "magnetic_order": "antiferromagnetic"}, "notes_on_the_results": {"notes": ["Every transition is moved up by 1.33 eV, which makes the least direct gap 2.04 eV, as in HSE06. The band gap in HSE06 is 1.95 eV, and without phonons nothing is absorbed between the two.", "The transition across r²SCAN's least direct gap is weak: its Kane energy 2|p|²/m is 0.02 eV, as a mean over polarisations. No transition at that point up to 3.0 eV higher has a mean Kane energy of 1 eV.", "Some polarisation reaches 1 per μm at 2.04 eV, and at 2.19 eV all of them do, a spread of 0.14 eV. The first polarisation lies along b and the last at 40° from c, 90° apart.", "Up to 9 eV, the mean ε₂, smoothed by 0.1 eV, has peaks of 8.5 at 2.3 eV, 2.8 at 3.2 eV and 2.2 at 6.2 eV.", "Light of 589 nm lies above the direct gap, so the index there is the real part of a complex one, which we haven't tested and which can change fast with the wavelength. The mean index doesn't rise from 656 nm to 486, where it is 2.65 and 1.78, so it has no Abbe number.", "Sunlight (AM1.5G) offers 15.7 mA/cm² above the band gap of 1.95 eV, of which a film 500 nm thick on a mirror, with no reflection at its front, absorbs 11.2 by direct transitions. With only the radiative loss of a perfect absorber with that gap, a film's efficiency would be 16.9%. That is as uncertain as the absorption near the edge.", "The shift exceeds the gap that it corrects, so the strength of the absorption near the edge is uncertain. Where that absorption is strong, the index is uncertain too, even at long wavelengths. In a magnet one shift for all transitions is crude, and those within an ion's own shell, which colour many such crystals, are missing. If p, d or f levels of Te form a band edge, spin–orbit coupling mixes them, which can brighten a weak or forbidden transition, though not one that parity forbids, and can shrink the spread between polarisations.", "The remaining notes are on the crystal's structure and ground state.", "The crystal's relaxation began in space group P-31c with 18 atoms in the primitive cell, and didn't keep that symmetry.", "Against the structure on which the magnetic orders were first compared, the lowest one's relaxation strains the crystal by up to 5.1% and shifts atoms by up to 0.53 Å.", "Without a U, the gap in r²SCAN of a compound with moments on an open d shell can be several times too narrow."]}, "run_times": {"this_property": ["HSE06 single point with band energies (36 atoms, 16 k-points, bands at 9 k-points, spin-polarised): 76 s on 32 vCPUs (AMD EPYC).", "r²SCAN single point with independent-particle optics (36 atoms, 384 k-points, 291 bands, k·p interpolation between the k-points, spin-polarised): 8.2 min on 16 vCPUs (AMD EPYC).", "r²SCAN single point with independent-particle optics (36 atoms, 384 k-points, 1 k-point for the optics, 66 empty bands, spin-polarised): 3.4 min on 16 vCPUs (AMD EPYC).", "Together these used 3.8 vCPU-hours."]}}